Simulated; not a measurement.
{"formula": "Ca2NH", "space_group": "Fd-3m", "property": "Seebeck coefficient against doping and temperature", "of": {"carriers": "electrons"}, "method": {"name": "Boltzmann equation at a constant relaxation time, on HSE06's bands with spin–orbit coupling, as our own script fitted them to its levels and r²SCAN's", "program": "The DFT code and BoltzTraP2 26.3.1", "known_error": "In our only tests with gaps over 1 eV in r²SCAN, on three oxides and TiCoSb, whose gaps reach 2.2 eV, it fell short of all 14 measured coefficients, typically by a third."}, "notes": ["BoltzTraP2 interpolated the bands from 42 k-points that symmetry leaves distinct, and misses further points near the edges by about 2 meV.", "Each mass is that of one parabolic band with as many electrons and the same conductivity or Seebeck coefficient.", "While one sign of carrier conducts, the coefficient depends on how the relaxation time changes with energy, and not on its length. The second set of values has scattering in proportion to the density of states, which in doped crystals missed measurements by more, nearly always falling short, and sometimes had the wrong sign.", "Doping only moves the Fermi level in the static crystal's bands, which is crude at 10²¹ per cm³. Phonon drag and polarons are left out, and whether the crystal can be so doped or so heated isn't calculated.", "The remaining notes are on the crystal's structure and ground state.", "The gap in r²SCAN is typically 20 to 30% too narrow, by our tests."], "caution": "Some of these results are doubtful; see the notes after them.", "values": {"net_doping_per_cm3": [1e+18, 1e+19, 1e+20, 1e+21], "seebeck_coefficient_microvolt_per_K": {"300 K": [-528, -332, -150, -48], "600 K": [-621, -423, -232, -91], "900 K": [-679, -481, -287, -121]}, "seebeck_coefficient_with_scattering_by_density_of_states_microvolt_per_K": {"300 K": [-480, -286, -114, -3], "600 K": [-568, -370, -180, -40], "900 K": [-619, -421, -227, -74]}, "conductivity_over_relaxation_time_1e18_per_ohm_m_s": {"300 K": [0.021, 0.21, 2.1, 19], "600 K": [0.021, 0.21, 2.1, 19], "900 K": [0.02, 0.2, 2.0, 19]}, "fermi_level_above_the_conduction_band_bottom_eV": {"300 K": [-0.09, -0.03, 0.05, 0.26], "600 K": [-0.24, -0.12, 0.01, 0.24], "900 K": [-0.42, -0.23, -0.05, 0.22]}, "conductivity_mass_in_electron_masses": {"300 K": [1.3, 1.3, 1.3, 1.4], "600 K": [1.3, 1.3, 1.3, 1.5], "900 K": [1.4, 1.4, 1.4, 1.5]}, "seebeck_mass_in_electron_masses": {"300 K": [1.3, 1.3, 1.3, 1.6], "600 K": [1.3, 1.3, 1.4, 1.6], "900 K": [1.4, 1.4, 1.4, 1.5]}, "highest_power_factor_over_relaxation_time_1e10_W_per_m_K2_s": {"300 K": 4.9, "600 K": 16, "900 K": 27}, "doping_at_that_power_factor_per_cm3": {"300 K": 1e+20, "600 K": 1e+21, "900 K": 8e+20}, "seebeck_coefficient_at_that_power_factor_microvolt_per_K": {"300 K": -132, "600 K": -91, "900 K": -133}, "with_a_coefficient_of_at_least_100_microvolt_per_K": {"highest_power_factor_over_relaxation_time_1e10_W_per_m_K2_s": {"600 K": 16}, "doping_at_that_power_factor_per_cm3": {"600 K": 8e+20}, "seebeck_coefficient_at_that_power_factor_microvolt_per_K": {"600 K": -100}}, "gap_of_these_bands_eV": 2.44}, "structure": {"origin_choice": 2, "cell": {"a": 10.061}, "sites": [["Ca", "32e", 0.238, 0.238, 0.238], ["N", "16c", 0, 0, 0], ["H", "16d", 0.5, 0.5, 0.5]], "relaxed_in": "r²SCAN", "starting_structure": "a measured one, of the deuterated compound, from the Crystallography Open Database"}, "ground_state": {"method": "r²SCAN", "program": "dft", "energy_above_hull_meV_per_atom": 0, "magnetic_order": "none"}, "notes_on_the_results": {"notes": ["The bands are r²SCAN's, corrected by a fit to HSE06's own levels at 34 k-points. Near the edges the fit misses a point that is left out of it by about 2 meV, on average.", "The bands have a gap of 2.44 eV, against a gap of 1.92 eV in r²SCAN with spin–orbit coupling.", "Within 0.3 eV of their bottom, the conduction bands have minima at Γ (one valley).", "The highest power factor is sought among the dopings of 10¹⁷ to 10²¹ per cm³ that give the coefficient the carriers' own sign, and leave the Fermi level within 0.5 eV of the gap. At 600 K it is still rising at one of those limits. At 600 K its coefficient is under 100 μV/K in size, so the carriers' own conduction of heat would leave a poor thermoelectric."]}, "run_times": {"this_property": ["r²SCAN+SOC single point with band energies, 4 runs (16 atoms, 4×4×4 k-mesh): from 6 s (bands at 3 k-points) to 13 s (bands at 45 k-points) on 16 vCPUs, summing to 38 s.", "Gaussian-process model of a hybrid's correction to the bands, 3 runs: 1 to 2 s each on 4 vCPUs (AMD EPYC), summing to 5 s.", "HSE06+SOC single point with band energies, 2 runs (16 atoms, 16 k-points, light settings): 97 s (bands at 18 k-points) and 2.0 min (bands at 13 k-points) on 16 vCPUs (Intel Xeon).", "BoltzTraP2, band interpolation and Boltzmann transport (16 atoms, 14 bands, 42 irreducible k-points): 6 s on 4 vCPUs (AMD EPYC).", "BoltzTraP2, band interpolation and search for valleys (16 atoms, 14 bands, 42 irreducible k-points): 3 s on 4 vCPUs (AMD EPYC).", "Together these used 69 vCPU-minutes."]}}